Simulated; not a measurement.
{"material": "KNbO₃/Ba₀.₅Pb₀.₅Sn₀.₂₅Ti₀.₇₅O₃ on La₀.₅Y₀.₅ScO₃(001)", "family": "junctions of perovskite oxides", "design": {"substrate": "La0.5Y0.5ScO3", "face": "001", "first": "KNbO3", "second": "Ba0.5Pb0.5Sn0.25Ti0.75O3"}, "junction": "KNbO₃/Ba₀.₅Pb₀.₅Sn₀.₂₅Ti₀.₇₅O₃ on La₀.₅Y₀.₅ScO₃(001)", "structure": "perovskite", "substrate": "La₀.₅Y₀.₅ScO₃", "face": "(001)", "method": {"program": "dft", "version": "0.2.0 for most permittivities and relaxations of superlattices", "settings": "PAW at 520 eV. Each layer is relaxed in r²SCAN as a strained bulk crystal. Its band edges are those of a dielectric-dependent hybrid, which is PBE0 with its share of exact exchange set once to the inverse of the layer's electronic permittivity in r²SCAN. r²SCAN adds the shifts from a finer k-mesh and from spin–orbit coupling. The potentials at the atoms of an r²SCAN superlattice line up the two layers, whose middles are held while the interfaces relax, and the barriers are the mean of its two interfaces'."}, "check_against_measurements": {"summary": "The barrier for holes was compared with five measured junctions (Schafranek et al., 2011; Treske et al., 2015; Baniecki et al., 2017; Kim et al., 2019; Hoffmann et al., 2026), which are too few for a verdict. Two of the five are photoemission values that their authors think 0.3 and 0.4 eV too small, and two more junctions were left out since laboratories disagree. Its mean error was 0.58 eV in a value, more than the measured values' mean size of 0.34 eV, and 0.43 eV in a change between two junctions, which beats predicting no change (0.73 eV) only through one of the five. Two barriers calculated as 1.1 eV were measured as 0.16 and 0.30 eV, and one calculated as −0.54 eV as 0.15 eV. HSE06, which hadn't been chosen beforehand, did better on the same five, with 0.37 eV in a value and 0.16 eV in a change. The barrier for electrons did worse than predicting no change, with a mean error of 1.2 eV on six junctions, whose values were derived from valence offsets and gaps, or from tunnelling fits that their authors call underestimates (Kim et al., 2017 and 2019; Cho et al., 2021). Alloys and the gaps are unchecked.", "properties": {"barrier for holes": {"bar": "missed, with too few cases, an error in a change of 0.43 eV, against a bar of 0.35 and 0.73 for predicting no change, and an error in a value of 0.58 eV, against a bar of 0.17", "least_change_taken_as_resolved": "0.75 eV"}}, "failed": {"barrier for electrons": "an error in a change of 0.83 eV, against a bar of 0.13 and 0.27 for predicting no change"}}, "warnings": "An alloy is one small ordered cell, the interfaces are undoped, and the atoms don't vibrate. Whether a layer could be grown, or would relax its strain, separate or take another structure, is untested. Each bulk layer keeps a centre of inversion, so a ferroelectric is calculated unpolarised. The superlattice's free planes can polarise. In five junctions with a titanate, barring their moves in the plane changed the r²SCAN line-up by up to 0.05 eV. Relaxed in the DFT code's r²SCAN, eleven alloys' lattice constants lay from 0.1% below to 0.8% above the interpolated ones, so an alloy's strains can be out by that much. Two B cations in equal amounts are in rock-salt order, whose gap may be far from a random alloy's. The layers share an AO plane at one interface and a BO₂ plane at the other, and the barriers are the mean of the two. Those planes leave no charge even where the cations' valences differ, so any electron gas is left out.", "definitions": "The barrier for electrons is the second layer's conduction edge less the first's, and that for holes is the first's valence edge less the second's. Of the four methods, the last is the result, and the only one that the check against measurements speaks of. The substrate only sets the lattice in the plane. Strain is positive under tension, against a lattice that in an alloy is interpolated linearly between calculated ones.", "barriers_from_the_first_layer_into_the_second_eV": {"r²SCAN": {"electrons": 0.252, "holes": -0.182}, "HSE06": {"electrons": 0.453, "holes": -0.418}, "dielectric-dependent hybrid": {"electrons": 0.367, "holes": -0.388}, "that hybrid with spin–orbit coupling": {"electrons": 0.387, "holes": -0.391}}, "calculated_alignment": "staggered (type II)", "layers": [{"material": "KNbO₃", "is_an_ordered_model_of_an_alloy": false, "strains_along_the_cell_vectors_in_the_plane_percent": [0.02, 0.02], "principal_strains_in_the_plane_percent": [0.02, 0.02], "strain_along_the_growth_percent": -0.0, "mean_bonds_A": {"Nb–O": 1.998}, "mean_B_O_B_angles_degrees": {"in the plane": 180.0, "across the plane": 180.0}, "electronic_permittivity_r2scan": 5.73, "share_of_exact_exchange": 0.174, "orbitals_of_the_edges_r2scan": {"valence": {"O 2p": 1.0}, "conduction": {"Nb 4d": 1.0}}, "gap_eV": {"r²SCAN": 1.946, "HSE06": 2.827, "dielectric-dependent hybrid": 2.933, "that hybrid with spin–orbit coupling": 2.888}, "structure_before_relaxing_A": {"symbols": ["O", "O", "O", "O", "O", "O", "O", "O", "O", "O", "O", "O", "Nb", "Nb", "Nb", "Nb", "K", "K", "K", "K"], "cell": [[5.653, 0.0, 0.0], [0.0, 5.653, 0.0], [0.0, 0.0, 7.991152]], "positions": [[1.271925, 1.554575, -0.199807], [4.098425, 1.271925, 0.199807], [1.554575, 4.381075, -0.199807], [4.381075, 4.098425, 0.199807], [0.28261, 0.0, 1.997788], [2.54389, 2.8265, 1.997788], [1.271925, 1.554575, 4.195383], [4.098425, 1.271925, 3.795769], [1.554575, 4.381075, 4.195383], [4.381075, 4.098425, 3.795769], [-0.28261, 0.0, 5.993364], [3.10911, 2.8265, 5.993364], [0.0, 0.0, 0.0], [2.8265, 2.8265, 0.0], [0.0, 0.0, 3.995576], [2.8265, 2.8265, 3.995576], [2.8265, 0.0, 1.997788], [0.0, 2.8265, 1.997788], [2.8265, 0.0, 5.993364], [0.0, 2.8265, 5.993364]]}, "structure_after_relaxing_A": {"symbols": ["O", "O", "O", "O", "O", "O", "O", "O", "O", "O", "O", "O", "Nb", "Nb", "Nb", "Nb", "K", "K", "K", "K"], "cell": [[5.653, 0.0, 0.0], [0.0, 5.653, 0.0], [0.0, 0.0, 7.991717]], "positions": [[1.413253, 1.413266, 7.991685], [4.239753, 1.413234, 3.2e-05], [1.413247, 4.239766, 7.991685], [4.239747, 4.239734, 3.2e-05], [4.8e-05, 9e-06, 1.997929], [2.826452, 2.826509, 1.997929], [1.413253, 1.413266, 3.99589], [4.239753, 1.413234, 3.995826], [1.413247, 4.239766, 3.99589], [4.239747, 4.239734, 3.995826], [5.652952, -9e-06, 5.993787], [2.826548, 2.826491, 5.993787], [0.0, 0.0, 0.0], [2.8265, 2.8265, 0.0], [0.0, 0.0, 3.995858], [2.8265, 2.8265, 3.995858], [2.826503, -4e-06, 1.997929], [-3e-06, 2.826496, 1.997929], [2.826497, 4e-06, 5.993787], [3e-06, 2.826504, 5.993787]]}}, {"material": "Ba₀.₅Pb₀.₅Sn₀.₂₅Ti₀.₇₅O₃", "is_an_ordered_model_of_an_alloy": true, "strains_along_the_cell_vectors_in_the_plane_percent": [-0.04, -0.04], "principal_strains_in_the_plane_percent": [-0.04, -0.04], "strain_along_the_growth_percent": 0.12, "mean_bonds_A": {"Sn–O": 2.054, "Ti–O": 1.982}, "mean_B_O_B_angles_degrees": {"in the plane": 179.4, "across the plane": 179.9}, "electronic_permittivity_r2scan": 6.08, "share_of_exact_exchange": 0.165, "orbitals_of_the_edges_r2scan": {"valence": {"O 2p": 0.748, "Pb 6s": 0.247}, "conduction": {"Ti 3d": 0.999}}, "gap_eV": {"r²SCAN": 2.016, "HSE06": 2.862, "dielectric-dependent hybrid": 2.912, "that hybrid with spin–orbit coupling": 2.884}, "structure_before_relaxing_A": {"symbols": ["O", "O", "O", "O", "O", "O", "O", "O", "O", "O", "O", "O", "Sn", "Ti", "Ti", "Ti", "Ba", "Pb", "Ba", "Pb"], "cell": [[5.653, 0.0, 0.0], [0.0, 5.653, 0.0], [0.0, 0.0, 7.998697]], "positions": [[1.271925, 1.554575, -0.199977], [4.098425, 1.271925, 0.199977], [1.554575, 4.381075, -0.199977], [4.381075, 4.098425, 0.199977], [0.282637, 0.0, 1.999674], [2.543863, 2.8265, 1.999674], [1.271925, 1.554575, 4.199326], [4.098425, 1.271925, 3.799372], [1.554575, 4.381075, 4.199326], [4.381075, 4.098425, 3.799372], [-0.282637, 0.0, 5.999023], [3.109137, 2.8265, 5.999023], [0.0, 0.0, 0.0], [2.8265, 2.8265, 0.0], [0.0, 0.0, 3.999349], [2.8265, 2.8265, 3.999349], [2.8265, 0.0, 1.999674], [0.0, 2.8265, 1.999674], [2.8265, 0.0, 5.999023], [0.0, 2.8265, 5.999023]]}, "structure_after_relaxing_A": {"symbols": ["O", "O", "O", "O", "O", "O", "O", "O", "O", "O", "O", "O", "Sn", "Ti", "Ti", "Ti", "Ba", "Pb", "Ba", "Pb"], "cell": [[5.653, 0.0, 0.0], [0.0, 5.653, 0.0], [0.000353, 0.000274, 8.006781]], "positions": [[1.446545, 1.451647, 8.006913], [4.20697, 1.451576, -0.000171], [1.446384, 4.201698, 8.006952], [4.206808, 4.201627, -0.000132], [0.000612, 0.000167, 2.062793], [2.824033, 2.826565, 2.027899], [1.401077, 1.425968, 4.003377], [4.252033, 1.425683, 4.003363], [1.401321, 4.227591, 4.003418], [4.252276, 4.227306, 4.003404], [5.652741, 0.000106, 5.943988], [2.82932, 2.826709, 5.978882], [-0.0, -0.0, 0.0], [2.8265, 2.8265, 0.0], [0.000177, 0.000137, 4.00339], [2.826677, 2.826637, 4.00339], [2.827455, 7.8e-05, 2.022662], [0.005787, 2.82639, 2.069972], [2.825898, 0.000196, 5.984119], [-0.005433, 2.826884, 5.936809]]}}], "superlattice": {"thicknesses_A": {"Ba₀.₅Pb₀.₅Sn₀.₂₅Ti₀.₇₅O₃": 22.0, "KNbO₃": 26.0}, "atoms_held": [1, 3, 6, 8, 11, 14, 17, 20, 23, 26, 29, 31, 34, 36, 39, 42, 45, 48, 51, 53, 56, 59, 63, 66, 70, 73, 76, 79, 82, 85, 89, 92, 95, 98, 102, 105, 108, 111, 115, 118], "structure_before_relaxing_A": {"symbols": ["O", "O", "O", "O", "O", "O", "O", "O", "O", "O", "O", "O", "O", "O", "O", "O", "O", "O", "O", "O", "O", "O", "O", "O", "O", "O", "O", "O", "O", "O", "O", "O", "O", "Sn", "Sn", "Sn", "Ti", "Ti", "Ti", "Ti", "Ti", "Ti", "Ti", "Ti", "Ba", "Ba", "Ba", "Pb", "Pb", "Pb", "Ba", "Ba", "Pb", "Pb", "Pb", "O", "O", "O", "O", "O", "O", "O", "O", "O", "O", "O", "O", "O", "O", "O", "O", "O", "O", "O", "O", "O", "O", "O", "O", "O", "O", "O", "O", "O", "O", "O", "O", "O", "O", "O", "O", "O", "O", "O", "Nb", "Nb", "Nb", "Nb", "Nb", "Nb", "Nb", "Nb", "Nb", "Nb", "Nb", "Nb", "Nb", "K", "K", "K", "K", "K", "K", "K", "K", "K", "K", "K", "K", "K"], "cell": [[5.653, 0.0, 0.0], [0.0, 5.653, 0.0], [0.000971, 0.000753, 47.991728]], "positions": [[1.446192, 1.451373, 0.000132], [1.446545, 1.451647, 8.006913], [1.446898, 1.451921, 16.013694], [4.207323, 1.45185, 8.00661], [4.207676, 1.452124, 16.013391], [1.446031, 4.201424, 0.000171], [1.446384, 4.201698, 8.006952], [1.446737, 4.201972, 16.013733], [4.207161, 4.201901, 8.006649], [4.207514, 4.202175, 16.01343], [0.000612, 0.000167, 2.062793], [0.000965, 0.000441, 10.069574], [0.001318, 0.000715, 18.076355], [2.824033, 2.826565, 2.027899], [2.824386, 2.826839, 10.03468], [2.824739, 2.827113, 18.041461], [1.401077, 1.425968, 4.003377], [1.40143, 1.426242, 12.010158], [1.401783, 1.426516, 20.016939], [4.252033, 1.425683, 4.003363], [4.252386, 1.425957, 12.010144], [4.252739, 1.426231, 20.016925], [1.401321, 4.227591, 4.003418], [1.401674, 4.227865, 12.010199], [1.402027, 4.228139, 20.01698], [4.252276, 4.227306, 4.003404], [4.252629, 4.22758, 12.010185], [4.252982, 4.227854, 20.016966], [5.652741, 0.000106, 5.943988], [5.653094, 0.00038, 13.950769], [2.82932, 2.826709, 5.978882], [2.829673, 2.826983, 13.985663], [2.830026, 2.827257, 21.992444], [-0.0, 0.0, 0.0], [0.000353, 0.000274, 8.006781], [0.000706, 0.000548, 16.013562], [2.826853, 2.826774, 8.006781], [2.827206, 2.827048, 16.013562], [0.000177, 0.000137, 4.00339], [0.00053, 0.000411, 12.010171], [0.000883, 0.000685, 20.016952], [2.826677, 2.826637, 4.00339], [2.82703, 2.826911, 12.010171], [2.827383, 2.827185, 20.016952], [2.827455, 7.8e-05, 2.022662], [2.827808, 0.000352, 10.029443], [2.828161, 0.000626, 18.036224], [0.005787, 2.82639, 2.069972], [0.00614, 2.826664, 10.076753], [0.006493, 2.826938, 18.083534], [2.825898, 0.000196, 5.984119], [2.826251, 0.00047, 13.9909], [5.647567, 2.826884, 5.936809], [5.64792, 2.827158, 13.94359], [5.648273, 2.827432, 21.950371], [1.414224, 1.414019, 24.016545], [1.414224, 1.41402, 32.008262], [1.414224, 1.414019, 39.999979], [4.240724, 1.413988, 24.016609], [4.240724, 1.413988, 32.008326], [4.240724, 1.413988, 40.000043], [4.239753, 1.413234, 3.2e-05], [1.414218, 4.24052, 24.016545], [1.414218, 4.24052, 32.008262], [1.414218, 4.24052, 39.999979], [4.240718, 4.240488, 24.016609], [4.240718, 4.240488, 32.008326], [4.240718, 4.240488, 40.000043], [4.239747, 4.239734, 3.2e-05], [0.001019, 0.000762, 26.014506], [0.001019, 0.000762, 34.006223], [0.001019, 0.000762, 41.99794], [2.827423, 2.827263, 26.014506], [2.827423, 2.827263, 34.006223], [2.827423, 2.827262, 41.99794], [1.414224, 1.41402, 28.012467], [1.414224, 1.414019, 36.004184], [1.414224, 1.414019, 43.995901], [4.240724, 1.413988, 28.012403], [4.240724, 1.413988, 36.00412], [4.240724, 1.413988, 43.995837], [1.414218, 4.24052, 28.012467], [1.414218, 4.24052, 36.004184], [1.414218, 4.24052, 43.995901], [4.240718, 4.240488, 28.012403], [4.240718, 4.240488, 36.00412], [4.240718, 4.240488, 43.995837], [0.000923, 0.000744, 22.018647], [0.000923, 0.000744, 30.010364], [0.000923, 0.000744, 38.002081], [5.653923, 0.000744, 45.993798], [2.827519, 2.827244, 30.010364], [2.827519, 2.827245, 38.002081], [2.827519, 2.827245, 45.993798], [0.000971, 0.000753, 24.016577], [0.000971, 0.000753, 32.008294], [0.000971, 0.000753, 40.000011], [2.827471, 2.827253, 24.016577], [2.827471, 2.827253, 32.008294], [2.827471, 2.827253, 40.000011], [2.8265, 2.8265, 0.0], [0.000971, 0.000753, 28.012435], [0.000971, 0.000753, 36.004152], [0.000971, 0.000753, 43.995869], [2.827471, 2.827253, 28.012435], [2.827471, 2.827253, 36.004152], [2.827471, 2.827253, 43.995869], [2.827474, 0.000749, 26.014506], [2.827474, 0.000749, 34.006223], [2.827474, 0.000749, 41.99794], [0.000968, 2.82725, 26.014506], [0.000968, 2.82725, 34.006223], [0.000968, 2.82725, 41.99794], [2.827468, 0.000757, 22.018647], [2.827468, 0.000757, 30.010364], [2.827468, 0.000757, 38.002081], [2.827468, 0.000757, 45.993798], [0.000974, 2.827257, 30.010364], [0.000974, 2.827258, 38.002081], [0.000974, 2.827258, 45.993798]]}, "structure_after_relaxing_A": {"symbols": ["O", "O", "O", "O", "O", "O", "O", "O", "O", "O", "O", "O", "O", "O", "O", "O", "O", "O", "O", "O", "O", "O", "O", "O", "O", "O", "O", "O", "O", "O", "O", "O", "O", "Sn", "Sn", "Sn", "Ti", "Ti", "Ti", "Ti", "Ti", "Ti", "Ti", "Ti", "Ba", "Ba", "Ba", "Pb", "Pb", "Pb", "Ba", "Ba", "Pb", "Pb", "Pb", "O", "O", "O", "O", "O", "O", "O", "O", "O", "O", "O", "O", "O", "O", "O", "O", "O", "O", "O", "O", "O", "O", "O", "O", "O", "O", "O", "O", "O", "O", "O", "O", "O", "O", "O", "O", "O", "O", "O", "Nb", "Nb", "Nb", "Nb", "Nb", "Nb", "Nb", "Nb", "Nb", "Nb", "Nb", "Nb", "Nb", "K", "K", "K", "K", "K", "K", "K", "K", "K", "K", "K", "K", "K"], "cell": [[5.653, 0.0, 0.0], [0.0, 5.653, 0.0], [0.000971, 0.000753, 47.991728]], "positions": [[1.431952, 1.449372, 0.066563], [1.446545, 1.451647, 8.006913], [1.431928, 1.460983, 16.021802], [4.207323, 1.45185, 8.00661], [4.185415, 1.441493, 16.001644], [1.431791, 4.203426, 0.066602], [1.446384, 4.201698, 8.006952], [1.431767, 4.192911, 16.021841], [4.207161, 4.201901, 8.006649], [4.185253, 4.212806, 16.001683], [-0.009689, 0.000167, 2.070841], [0.000965, 0.000441, 10.069574], [-0.007399, 0.000715, 18.087446], [2.735792, 2.826565, 2.069829], [2.824386, 2.826839, 10.03468], [2.733145, 2.827113, 18.057943], [1.342722, 1.417317, 4.013297], [1.40143, 1.426242, 12.010158], [1.321643, 1.430787, 20.031352], [4.193764, 1.421845, 4.028257], [4.252386, 1.425957, 12.010144], [4.208387, 1.43938, 20.045336], [1.342966, 4.236242, 4.013338], [1.401674, 4.227865, 12.010199], [1.321887, 4.223868, 20.031393], [4.194007, 4.231144, 4.028298], [4.252629, 4.22758, 12.010185], [4.20863, 4.214705, 20.045377], [5.661623, 0.000106, 5.954637], [5.653094, 0.00038, 13.950769], [2.719234, 2.826709, 5.994758], [2.829673, 2.826983, 13.985663], [2.762479, 2.827257, 22.020206], [0.006868, -0.0, -0.014205], [0.000353, 0.000274, 8.006781], [0.0049, 0.000548, 16.02702], [2.826853, 2.826774, 8.006781], [2.871781, 2.827048, 15.992631], [0.094281, 0.000137, 4.005773], [0.00053, 0.000411, 12.010171], [0.099946, 0.000685, 20.050332], [3.000956, 2.826637, 4.020799], [2.82703, 2.826911, 12.010171], [3.007494, 2.827185, 20.021091], [2.865696, 7.8e-05, 2.041816], [2.827808, 0.000352, 10.029443], [2.871196, 0.000626, 18.0736], [0.249847, 2.82639, 2.119765], [0.00614, 2.826664, 10.076753], [0.272286, 2.826938, 18.048491], [2.867729, 0.000196, 5.998737], [2.826251, 0.00047, 13.9909], [5.875058, 2.826884, 5.971179], [5.64792, 2.827158, 13.94359], [5.797526, 2.827431, 21.795696], [1.441181, 1.414899, 24.012699], [1.414224, 1.41402, 32.008262], [1.379253, 1.417622, 39.993262], [4.274674, 1.421499, 23.998098], [4.240724, 1.413988, 32.008326], [4.200639, 1.415415, 39.992492], [4.19813, 1.431061, 0.039324], [1.441175, 4.23964, 24.012699], [1.414218, 4.24052, 32.008262], [1.379247, 4.236917, 39.993262], [4.274668, 4.232977, 23.998098], [4.240718, 4.240488, 32.008326], [4.200633, 4.239061, 39.992492], [4.198124, 4.221908, 0.039324], [-0.01109, 0.000762, 26.007993], [0.001019, 0.000762, 34.006223], [-0.002891, 0.000762, 41.978087], [2.826737, 2.827263, 26.01055], [2.827423, 2.827263, 34.006223], [2.824068, 2.827262, 41.984587], [1.376172, 1.412767, 28.008417], [1.414224, 1.414019, 36.004184], [1.45049, 1.418028, 43.970315], [4.203213, 1.414048, 28.012133], [4.240724, 1.413988, 36.00412], [4.267679, 1.41889, 43.973453], [1.376166, 4.241772, 28.008417], [1.414218, 4.24052, 36.004184], [1.450484, 4.23651, 43.970315], [4.203207, 4.240428, 28.012133], [4.240718, 4.240488, 36.00412], [4.267673, 4.235586, 43.973453], [0.012807, 0.000744, 22.024164], [-0.011393, 0.000744, 30.01091], [0.000923, 0.000744, 38.002081], [5.671566, 0.000744, 45.930755], [2.813248, 2.827244, 30.012425], [2.827519, 2.827245, 38.002081], [2.831052, 2.827245, 45.986397], [-0.090707, 0.000753, 24.005462], [0.000971, 0.000753, 32.008294], [0.117554, 0.000753, 40.008969], [2.746544, 2.827253, 23.995099], [2.827471, 2.827253, 32.008294], [2.941095, 2.827253, 39.970718], [2.856462, 2.826499, -0.080287], [0.119479, 0.000753, 28.009359], [0.000971, 0.000753, 36.004152], [-0.119928, 0.000753, 44.006602], [2.947553, 2.827253, 28.00355], [2.827471, 2.827253, 36.004152], [2.711805, 2.827252, 43.930205], [2.831371, 0.000749, 26.006742], [2.827474, 0.000749, 34.006223], [2.82887, 0.000749, 41.981151], [0.010328, 2.82725, 26.004917], [0.000968, 2.82725, 34.006223], [-0.005522, 2.82725, 41.981489], [2.834285, 0.000757, 21.980224], [2.853369, 0.000757, 30.018302], [2.827468, 0.000757, 38.002081], [2.793212, 0.000757, 45.97016], [0.027024, 2.827257, 30.01811], [0.000974, 2.827258, 38.002081], [-0.013715, 2.827258, 45.985442]]}}, "run_times": ["r²SCAN relaxation of a strained layer in the DFT code, 4 runs (20 atoms): 22 to 84 s each on 16 vCPUs (AMD EPYC).", "r²SCAN bands and permittivity of a strained layer in the DFT code, 2 runs (20 atoms): 39 to 159 s each on 16 vCPUs (AMD EPYC).", "r²SCAN, HSE06, dielectric-dependent hybrid and spin–orbit levels of a strained layer in the DFT code, 2 runs (20 atoms): 56 to 258 s each on 16 vCPUs (AMD EPYC).", "r²SCAN relaxation of the superlattice (120 atoms): 297 s on 16 vCPUs (AMD EPYC)."]}